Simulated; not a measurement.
{"formula": "CaMgMnCl6", "space_group": "P4_2nm", "property": "effective masses", "method": {"name": "r²SCAN+U without spin–orbit coupling or phonons, as the bare bands' conductivity masses, averaged over each edge's carriers at 300 K", "program": "The DFT code and BoltzTraP2 26.3.1"}, "notes": ["A carrier's mass is the harmonic mean over directions.", "The distance to the next band is the least at one k-point, among the states within 0.1 eV of the edge.", "The masses are averaged over magnetic domains.", "The moments are held in their order, which a real crystal may have lost at 300 K. Another order, even of nearly the same energy, can halve or double a heavy mass.", "Values are capped at 50 mₑ. A heavier mass is only rough, and the interpolation's noise can make it far too light.", "These masses can depend strongly on the U, and with the same U two codes differed by a quarter in one of our tests. Real carriers in such a crystal may hop as small polarons, which are left out.", "The remaining notes are on the crystal's structure and ground state.", "In our tests on five chlorides and bromides, the gap in r²SCAN with a U was up to 1.5 eV too narrow.", "r²SCAN+U can choose the wrong magnetic order, or give one to a crystal that really has none."], "caution": "Some of these results are doubtful; see the notes after them.", "structure": {"cell": {"a": 6.135, "c": 11.627}, "sites": [["Ca", "2a", 0, 0, 0], ["Mg", "2a", 0, 0, 0.333], ["Mn", "2a", 0, 0, 0.6676], ["Cl", "4c", 0.186, 0.186, 0.4981], ["Cl", "4c", 0.202, 0.202, 0.1783], ["Cl", "4c", 0.2058, 0.2058, 0.8239]], "relaxed_in": "r²SCAN+U (U = 1.7 eV on Mn)", "starting_structure": "a calculated one from the Alexandria database"}, "values": {"electron_mass_mₑ": 6.5, "electron_masses_by_direction_mₑ": {"in the ab plane": 27, "along c": 2.6}, "electron_density_of_states_mass_mₑ": 7.7, "effective_density_of_conduction_states_at_300_K_per_cm3": 5.4e+20, "distance_to_the_next_conduction_band_of_its_spin_eV": 0.0, "hole_mass_mₑ": "over 50", "hole_masses_by_direction_mₑ": {"in the ab plane": "over 50", "along c": "over 50"}, "hole_density_of_states_mass_mₑ": 20, "effective_density_of_valence_states_at_300_K_per_cm3": 2.3e+21, "distance_to_the_next_valence_band_of_its_spin_eV": 0.0}, "ground_state": {"method": "r²SCAN+U", "program": "dft", "energy_above_hull_meV_per_atom": 27, "magnetic_order": "antiferromagnetic"}, "notes_on_the_results": {"notes": ["Holes: 79 mₑ in the ab plane and 58 along c, with a harmonic mean of 71. Their density-of-states mass, with all bands and valleys, is 20.2 mₑ. At the edge's own wavevector, the next band of its spin lies 0.02 eV lower. Among the states within 0.1 eV of the edge, that vertical distance falls to zero.", "The magnetic cell is twice as large as the crystal's primitive cell. That folds the bands, so the next band can be the same one, brought from another wavevector."], "on_the_method": {"known_error": "We have no test on magnets or on bands as narrow as its electrons' and holes', whose masses depend strongly on the functional and the U, and whose real carriers often hop as small polarons."}}, "run_times": {"this_property": ["r²SCAN+U single point with band energies, 7 runs (36 atoms, 64 k-points, spin-polarised): from 1.9 min (bands at 26 k-points) to 9.2 min (bands at 184 k-points) on 16 vCPUs, summing to 46 min.", "BoltzTraP2, band interpolation and Boltzmann transport (36 atoms, 30 bands, 348 irreducible k-points): 5 s on 4 vCPUs (Intel Xeon).", "Together these used 12 vCPU-hours."]}}